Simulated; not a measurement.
{"formula": "NaInSe2", "space_group": "R-3m", "property": "an insulator's gap by GW with its levels iterated, and r²SCAN's screening held", "method": {"name": "evGW₀, starting from the crystal as relaxed in r²SCAN", "program": "VASP 6.6.1; our DFT code", "as_run": ["evGW₀, by VASP on top of our DFT code's G₀W₀, on the structure that r²SCAN relaxed in our DFT code, without spin–orbit coupling or phonons. The levels in G are iterated, while the orbitals and the screening stay r²SCAN's."], "by_quantity": ["band gap, least direct gap: evGW₀"], "in_general": "The quasiparticle levels are put back into the Green's function until they reproduce themselves, while the orbitals and the screening stay r²SCAN's. That suits s and p semiconductors, and fails where r²SCAN's bands are poor. Spin–orbit coupling and phonons are left out. On nine simple solids it missed measured gaps, with phonons' effect removed, by 0.1 eV on average and 0.4 at worst. Our DFT code calculates the first step and VASP the further cycles. Our own scripts extrapolate the first step in plane waves and k-points, add the cycles' change, and interpolate onto denser bands."}, "notes": ["evGW₀, by VASP on top of our DFT code's G₀W₀, on the structure that r²SCAN relaxed in our DFT code, without spin–orbit coupling or phonons. The levels in G are iterated, while the orbitals and the screening stay r²SCAN's."], "values": {"band_gap_by_evGW₀_in_eV": 2.38, "least_direct_gap_by_evGW₀_in_eV": 2.56}, "structure": {"cell": {"a": 3.997, "c": 20.88}, "sites": [["Na", "3a", 0, 0, 0], ["In", "3b", 0, 0, 0.5], ["Se", "6c", 0, 0, 0.2406]], "relaxed_in": "r²SCAN", "starting_structure": "a measured one from the Crystallography Open Database"}, "notes_on_the_results": {"notes": ["Band gap by evGW₀: 2.38 eV, indirect, from a point near k = (0, 0.13, 1.04) to the zone-boundary point k = (0, 0.5, 1). The least direct gap is 2.56 eV, at Γ. Here k is in the reciprocal axes of the conventional cell.", "Between the two edge states r²SCAN gives a gap of 1.49 eV, one step of GW from it gives 2.28 and evGW₀ gives 2.38.", "One step keeps only the share Z of the correction, 0.76 at the top and 0.80 at the bottom, and iterating the levels restores part of the rest.", "Convergence: the first step is our DFT code's, extrapolated in its k-mesh and basis, with a remainder that is fitted to higher cutoffs in small cells. What the cycles add to it is VASP's, on 32 k-points with the screening cut off at 100 eV. The numerical error is about ±0.09 eV, its largest part from the first step's extrapolations.", "Spin–orbit coupling narrows r²SCAN's gap by 0.04 eV, which isn't included."], "on_the_method": {"caveats": ["The numerical error is about ±0.09 eV, its largest part from the first step's extrapolations."], "uncertainty_of_the_calculation": {"band gap": "0.09 eV"}}}, "run_times": {"this_calculation": ["Our DFT code, G₀W₀@r²SCAN quasiparticle energies with their ground state, 6 runs (4 atoms): from 6 s (4 k-points, 246 bands, 100 eV screening cutoff) to 5.2 min (4 k-points, 1,780 bands, 400 eV screening cutoff) on 4 vCPUs (Intel Xeon), summing to 12 min.", "Our DFT code, r²SCAN single point with band energies, 3 runs (4 atoms, 108 k-points): from 2 s (bands at 4 k-points) to 4 s (bands at 21 k-points) on 4 vCPUs, summing to 9 s.", "Our DFT code, r²SCAN+SOC single point with band energies (4 atoms, 108 k-points, with a search for the band edges over many further k-points): 21 s on 16 vCPUs (Intel Xeon)."]}}